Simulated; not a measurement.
{"formula": "CaIr2Ge2", "space_group": "I4/mmm", "property": "phonon spectrum", "method": {"name": "harmonic phonons by finite displacements in r²SCAN", "program": "The DFT code for the forces and phonopy 4.13 for the interpolation, with our own scripts for the force constants and sums", "known_error": "In our tests on crystals that r²SCAN makes metals without moments, the entropy at 298 K was typically 2% from the measured one and at worst 13% too low (13 crystals), the highest optical frequency at Γ, without any longitudinal shift, typically 4% and at worst 14% (14), and the zone's boundary wasn't tested."}, "notes": ["The force constants are from frozen waves at 10 distinct wavevectors, on a superlattice that is at least 11 Å across.", "The electrons are smeared by 0.15 eV, which weakens any anomaly that comes from the Fermi surface.", "The sums over the modes are given whether or not the crystal survives to each temperature, and leave out anharmonicity, thermal expansion and the electrons' part.", "The k-points can move a metal's low modes far: in our tests a denser mesh raised one by half in one metal, and made a large imaginary one real in another.", "An instability that the Fermi surface causes between the calculated wavevectors could be missed, as could a weak one to a uniform strain.", "The Debye temperature is that of a Debye spectrum with the same mean frequency, and can lie far from the usual one, which rests on the sound waves.", "The dispersion's lines are in the reciprocal axes of the conventional cell, and run from Γ up to the wave that doubles the primitive cell. A point with * is interpolated, which is least sure for the lowest branches, and can make a real mode imaginary.", "Wavevectors q are in the reciprocal axes of the conventional cell.", "The values leave out spin–orbit coupling."], "values": {"has_imaginary_modes": false, "highest_frequency_cm-1": 279, "optical_frequencies_at_gamma_cm-1": [116, 124, 124, 155, 155, 167, 227, 241, 241, 248, 248, 279], "frequencies_at_zone_boundary_cm-1": {"q = (0, 0, 1)": [56, 56, 87, 111, 111, 115, 153, 153, 167, 229, 229, 234, 251, 251, 267], "q = (1/2, 0, 1/2)": [71, 88, 92, 99, 133, 138, 153, 163, 176, 222, 230, 237, 238, 238, 267], "q = (1/2, 1/2, 0)": [73, 89, 98, 129, 132, 132, 154, 159, 163, 228, 235, 238, 244, 246, 265]}, "dispersion_cm-1": {"(ζ, 0, 0)": {"ζ = 0": [0, 0, 0, 116, 124, 124, 155, 155, 167, 227, 241, 241, 249, 249, 279], "ζ = 1/4*": [48, 50, 82, 115, 118, 131, 160, 161, 164, 222, 235, 239, 244, 249, 270], "ζ = 1/2": [81, 83, 89, 100, 133, 139, 153, 163, 176, 223, 227, 238, 238, 242, 265], "ζ = 3/4*": [73, 78, 85, 108, 112, 130, 156, 160, 161, 223, 233, 239, 240, 245, 269], "ζ = 1": [56, 56, 87, 111, 111, 115, 153, 153, 167, 229, 229, 234, 251, 251, 267]}, "(ζ, ζ, 0)": {"ζ = 0": [0, 0, 0, 116, 124, 124, 155, 155, 167, 227, 241, 241, 249, 249, 279], "ζ = 1/8*": [34, 37, 64, 114, 121, 129, 156, 161, 164, 223, 238, 241, 246, 250, 274], "ζ = 1/4": [58, 66, 105, 112, 117, 136, 158, 159, 169, 221, 238, 239, 241, 248, 264], "ζ = 3/8*": [74, 75, 109, 121, 123, 135, 159, 160, 165, 224, 236, 241, 243, 243, 262], "ζ = 1/2": [73, 89, 98, 129, 132, 132, 154, 159, 163, 228, 235, 238, 244, 246, 265]}, "(0, 0, ζ)": {"ζ = 0": [0, 0, 0, 116, 124, 124, 155, 155, 167, 227, 241, 241, 249, 249, 279], "ζ = 1/4*": [19, 19, 34, 116, 123, 123, 155, 155, 167, 228, 239, 239, 249, 249, 277], "ζ = 1/2": [37, 37, 63, 115, 119, 119, 154, 154, 168, 230, 235, 235, 251, 251, 272], "ζ = 3/4*": [51, 51, 81, 114, 114, 115, 154, 154, 168, 230, 230, 233, 251, 251, 269], "ζ = 1": [56, 56, 87, 111, 111, 115, 153, 153, 167, 229, 229, 234, 251, 251, 267]}}, "density_of_states": {"bin_width_cm-1": 20, "percent_of_modes": [0, 1, 2, 8, 8, 11, 10, 10, 10, 0, 0, 21, 12, 7]}, "mean_frequency_cm-1": 169, "mean_frequency_by_element_cm-1": {"Ca": 164, "Ir": 129, "Ge": 211}, "debye_temperature_of_the_mean_frequency_K": 324, "widest_gap_cm-1": 45, "branch_groups": [{"branches": 6, "range_cm-1": [0, 140], "kinetic_energy_percent": {"Ir": 77, "Ge": 20}}, {"branches": 3, "range_cm-1": [153, 176], "kinetic_energy_percent": {"Ca": 89}}, {"branches": 5, "range_cm-1": [221, 251], "kinetic_energy_percent": {"Ge": 77, "Ir": 20}}, {"branches": 1, "range_cm-1": [262, 279], "kinetic_energy_percent": {"Ge": 83, "Ir": 14}}], "zero_point_energy_meV_per_atom": 31.4, "vibrational_free_energy_meV_per_atom": {"50 K": 31, "100 K": 27, "200 K": 9, "298 K": -21, "600 K": -154, "1000 K": -390}, "vibrational_entropy_J_per_K_mol_atoms": {"50 K": 3.2, "100 K": 10.9, "200 K": 24.1, "298 K": 33.2, "600 K": 50.1, "1000 K": 62.7}, "isochoric_heat_capacity_J_per_K_mol_atoms": {"50 K": 6.9, "100 K": 15.6, "200 K": 21.8, "298 K": 23.4, "600 K": 24.6, "1000 K": 24.8}, "isochoric_specific_heat_at_298_K_J_per_g_K": 0.206, "mean_on_site_force_constant_N_per_m": {"Ca": 65, "Ir": 230, "Ge": 206}, "rms_displacement_along_one_axis_at_298_K_Å": {"Ca": 0.09, "Ir": 0.066, "Ge": 0.069}, "rms_displacement_along_one_axis_at_0_K_Å": {"Ca": 0.052, "Ir": 0.029, "Ge": 0.036}, "rms_displacement_by_axis_at_298_K_Å": {"Ca": {"c": 0.091, "perpendicular to c": 0.089}, "Ir": {"c": 0.076, "perpendicular to c": 0.06}, "Ge": {"c": 0.07, "perpendicular to c": 0.068}}}, "structure": {"cell": {"a": 4.16, "c": 10.355}, "sites": [["Ca", "2a", 0, 0, 0], ["Ir", "4d", 0, 0.5, 0.25], ["Ge", "4e", 0, 0, 0.375]], "relaxed_in": "r²SCAN", "starting_structure": "a calculated one from the Materials Project"}, "ground_state": {"method": "r²SCAN", "program": "dft", "energy_above_hull_meV_per_atom": 0, "magnetic_order": "none"}, "notes_on_the_results": {"notes": ["The zone's boundary is listed only where a wave doubles the cell. The softest mode there has 78% of its kinetic energy on Ir and 22% on Ge, and moves the atoms mostly perpendicular to c. Ir moves furthest."]}, "run_times": {"this_property": ["r²SCAN single point (5 atoms, 1,152 k-points): 11 s on 4 vCPUs (AMD EPYC).", "r²SCAN single point, 35 runs: from 9 s (5 atoms, 1,152 k-points) to 2.6 min (20 atoms, 288 k-points) on 16 vCPUs, summing to 34 min.", "phonopy, phonon spectrum and thermal properties from given force constants (5 atoms): 1 s on 4 vCPUs (Intel Xeon).", "phonopy, phonon density of states from given force constants (5 atoms): 1 s on 4 vCPUs (Intel Xeon).", "phonopy, phonon dispersion from given force constants (5 atoms): 1 s on 4 vCPUs (Intel Xeon).", "Together these used 9.2 vCPU-hours."]}}